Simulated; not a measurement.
{"formula": "YBiCu2O2Se2", "space_group": "P4mm", "property": "refractive index and optical absorption", "method": {"name": "r²SCAN with spin–orbit coupling, by independent particles, with the shift that would give HSE06's gap without the coupling, and without excitons, local fields or phonons", "program": "dft", "known_error": "In our tests it missed 15 measured gaps of compounds of Tl, Pb or Bi by 0.4 eV on average, mostly too low, and eight refractive indices were 4% too high."}, "notes": ["Each transition is smeared by 0.1 eV, which limits how well an onset is placed.", "The remaining notes are on the crystal's structure and ground state.", "r²SCAN binds monovalent Cu in oxides too weakly against divalent Cu and the metal, by about 0.1 eV for each Cu atom in our test against measurement. So it makes Cu₂O unstable against CuO and Cu, though the real one is stable.", "The ground state's two gaps alone don't show whether spin–orbit coupling has inverted the bands.", "r²SCAN puts Cu's and Ag's filled d levels too high, so such a compound's gap is typically 0.6 to 1.1 eV too narrow, and can close.", "With spin–orbit coupling a gap in r²SCAN is usually too narrow, unless the bands are inverted, so it needn't be nearer the real one than the gap without."], "caution": "Some of these results are doubtful; see the notes after them.", "values": {"refractive_index_at_long_wavelengths": 3.1, "electronic_permittivity": 9.62, "refractive_index_at_589_nm": 3.64, "refractive_index_at_589_nm_by_polarisation": {"across c": 3.68, "along c": 3.58}, "birefringence_at_long_wavelengths": 0.099, "birefringence_at_589_nm": 0.096, "abbe_number": null, "onset_of_direct_absorption_at_1_per_μm_eV": 1.19, "onset_above_band_gap_eV": 0.05, "onset_of_direct_absorption_at_10_per_μm_eV": 1.97, "direct_absorption_at_589_nm_per_μm": 13, "efficiency_of_an_ideal_solar_cell_0.5_μm_thick_by_direct_absorption_percent": 31.2}, "structure": {"cell": {"a": 3.89, "c": 8.886}, "sites": [["Y", "1a", 0, 0, 0], ["Bi", "1b", 0.5, 0.5, 0.2677], ["Cu", "2c", 0.5, 0, 0.6434], ["O", "2c", 0.5, 0, 0.13], ["Se", "1a", 0, 0, 0.47], ["Se", "1b", 0.5, 0.5, 0.8236]], "relaxed_in": "r²SCAN", "starting_structure": "a calculated one from the Open Quantum Materials Database"}, "ground_state": {"method": "r²SCAN", "program": "dft", "energy_above_hull_meV_per_atom": 60, "magnetic_order": "none"}, "notes_on_the_results": {"notes": ["Every transition is moved up by 0.59 eV, which without the coupling would make the least direct gap 1.42 eV, as in HSE06. The coupling narrows r²SCAN's least direct gap by 0.27 eV, to 0.56 eV, which the shift makes 1.16 eV. It narrows r²SCAN's band gap by 0.25 eV, and the same change turns the 1.40 eV in HSE06 into 1.15 eV.", "Some polarisation reaches 1 per μm at 1.16 eV, and at 1.58 eV all of them do, a spread of 0.43 eV. By axis, it is first reached at 1.16 eV across c and 1.58 eV along c.", "Up to 8 eV, the mean ε₂, smoothed, has peaks of 7.3 at 2.4 eV, 9.1 at 4.3 eV and 10 at 6.9 eV.", "Light of 589 nm lies above the direct gap, so the index there is the real part of a complex one, which we haven't tested and which can change fast with the wavelength. The mean index doesn't rise from 656 nm to 486, where it is 3.62 and 3.15, so it has no Abbe number.", "Sunlight (AM1.5G) offers 42.6 mA/cm² above the band gap of 1.15 eV, of which a film 500 nm thick on a mirror, with no reflection at its front, absorbs 39.8. With only the radiative loss of a perfect absorber with that gap, a film's efficiency would be 31.2%. That is as uncertain as the absorption near the edge.", "Without the coupling, by the same functional and shift, absorption would reach 1 per μm at 1.46 eV, which is 0.06 eV above its band gap of 1.40 eV; the spread between polarisations would be 0.52 eV; at 589 nm the absorption would be 3.8 per μm and the index 3.28; a film's efficiency would be 30.0%.", "The shift exceeds the unshifted direct gap with the coupling, so the strength of the absorption near the edge is uncertain. The coupling could be strong enough here to have inverted the bands, which this crystal's symmetry wouldn't show. If it has, this isn't an ordinary insulator's spectrum."]}, "run_times": {"this_property": ["r²SCAN single point, 2 runs (8 atoms): 10 s (64 k-points) and 15 s (294 k-points) on 4 vCPUs (AMD EPYC).", "HSE06 single point with band energies, 2 runs (8 atoms, 147 k-points): 33 s (bands at 1 k-point) and 36 s (bands at 5 k-points) on 16 vCPUs (AMD EPYC).", "r²SCAN+SOC single point with band energies (8 atoms, 100 k-points, with a search for the band edges over many further k-points): 12 s on 16 vCPUs (AMD EPYC).", "r²SCAN+SOC ground state and band symmetries (8 atoms, 256 k-points): 37 s on 16 vCPUs (AMD EPYC).", "r²SCAN+SOC single point with independent-particle optics (8 atoms, 216 k-points, 13,824-point k-mesh for the optics, 66 empty bands): 15 min on 32 vCPUs (AMD EPYC).", "r²SCAN single point with independent-particle optics (8 atoms, 216 k-points, 13,824-point k-mesh for the optics, 33 empty bands): 4.1 min on 16 vCPUs (AMD EPYC).", "r²SCAN single point with independent-particle optics (8 atoms, 256 k-points, 33 empty bands): 4.5 min on 4 vCPUs (AMD EPYC).", "Together these used 9.9 vCPU-hours."]}}